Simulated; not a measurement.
{"formula": "Y2CuAg3", "space_group": "P4mm", "property": "orbital make-up of the electronic states", "method": {"name": "r²SCAN, with Löwdin's projections of the states", "program": "our DFT code", "known_error": "In our tests on 61 crystals, our DFT code and VASP agreed within 0.05 eV on a centre and 1 point on a share nine times in ten, but another choice of orbitals often changes a share by 10 to 60% of itself, and typically moves a centre by 0.1 eV, or by 0.3 for an early metal's d and 0.7 for a metal's p."}, "notes": ["Our DFT code projects the states on free atoms' orbitals, made orthogonal by Löwdin's method, and our own script averages over energy, so counts and shares are approximate.", "A shell's centre is the mean energy of the middle 80% of its filled states, over all its element's atoms, and its marks are the means around their 10% and 90% points. Its count includes its share of the bonds, so a formally empty shell has one too.", "Energies are from the Fermi level, and states are counted down to −12 eV, or −17 for Y 4d. A shell may have gaps between its marks, so its centre is a mean and needn't be a level. Weight in a distant band can pull a mark far out, and the centre too.", "Densities of states are of both spins, and are converged to about 5%, except beside narrow peaks and in dips. Those at the Fermi level are averaged over about 0.1 eV, so beside a steep edge they take in its tail.", "The rest of the states lies in shells that aren't named, such as most elements' outer s, or in no orbital, as between the atoms. Most metals' empty p shells aren't projected on, so their neighbours' counts and shares take in part of that weight.", "The d shell of Y is wide enough to take in part of the neighbours' states, so its weight in the filled states and at the Fermi level can be too high."], "structure": {"cell": {"a": 3.652, "c": 9.149}, "sites": [["Y", "1a", 0, 0, 0], ["Y", "1b", 0.5, 0.5, 0.485], ["Cu", "1a", 0, 0, 0.3247], ["Ag", "1a", 0, 0, 0.663], ["Ag", "1b", 0.5, 0.5, 0.1714], ["Ag", "1b", 0.5, 0.5, 0.8208]], "relaxed_in": "r²SCAN", "starting_structure": "a calculated one from the Open Quantum Materials Database"}, "values": {"filled_shells": {"Y 4d": {"electrons_per_atom": 2.3, "centre_eV": -2.19, "lower_mark_eV": -5.6, "upper_mark_eV": -0.4}, "Cu 3d": {"electrons_per_atom": 9.7, "centre_eV": -2.94, "lower_mark_eV": -3.4, "upper_mark_eV": -2.6}, "Ag 4d": {"electrons_per_atom": 9.7, "centre_eV": -5.26, "lower_mark_eV": -5.9, "upper_mark_eV": -4.4}}, "states_at_the_fermi_level_per_eV_per_atom": 0.38, "mean_states_per_eV_per_atom_in_ranges_from_the_fermi_level": {"−1.5 to 0 eV": 0.4, "−0.3 to 0 eV": 0.36, "0 to 0.3 eV": 0.4, "0 to 1.5 eV": 0.42}, "shares_at_the_fermi_level_percent": {"Y 4d": 57, "Ag 4d": 3, "Cu 3d": 2, "the rest": 38}, "states_at_the_fermi_level_per_eV_per_atom_of_its_element": {"Y 4d": 0.65, "Cu 3d": 0.043, "Ag 4d": 0.024}}, "ground_state": {"method": "r²SCAN", "program": "our DFT code", "energy_above_hull_meV_per_atom": 44, "magnetic_order": "none"}, "notes_on_the_results": {"notes": ["Within 1.5 eV of the Fermi level the density of states, per eV and atom and averaged over about 0.1 eV, is highest (0.64) at the upper end of that range. Within 1.5 eV of the Fermi level it is lowest (0.21) at +0.55 eV."]}, "run_times": {"this_property": ["Our DFT code, r²SCAN single point with density of states (6 atoms, 400 k-points, 2,268-point k-mesh for the density of states): 58 s on 4 vCPUs (AMD EPYC)."]}}